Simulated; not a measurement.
{"formula": "TaBS", "space_group": "P-3m1", "property": "plasma frequency and Fermi velocity", "method": {"name": "r²SCAN+rVV10", "program": "The DFT code and BoltzTraP2 26.3.1", "known_error": "In our tests on 28 metals, its plasma frequencies missed the measured ones by 13% in the median and were mostly too high, most of all in the magnets Fe and FeSn, at 1.7 and 2.6 times the measured."}, "notes": ["BoltzTraP2 interpolated the bands from 1744 irreducible k-points. The sums over the Fermi surface are at 300 K, without spin–orbit coupling. The plasma frequency is Drude's, unscreened. All electrons are taken to have one mean free path λ, which isn't calculated. Correlations that make electrons heavier are left out."], "caution": "The crystal's structure or ground state is in some doubt; see the notes after the results.", "structure": {"cell": {"a": 3.198, "c": 9.5}, "sites": [["Ta", "2c", 0, 0, 0.1651], ["B", "2d", "1/3", "2/3", 0.0012], ["S", "2d", "1/3", "2/3", 0.6639]], "relaxed_in": "r²SCAN+rVV10", "starting_structure": "a calculated one from the Alexandria database"}, "values": {"plasma_frequency_eV": 2.98, "rms_fermi_velocity_1e5_m_per_s": 5.44, "resistivity_times_mean_free_path_1e-16_ohm_m2": 35.9, "lowest_plasma_frequency_eV": 0.62, "highest_plasma_frequency_eV": 3.63, "resistivity_times_mean_free_path_along_best_axis_1e-16_ohm_m2": 24.2, "resistivity_times_mean_free_path_along_worst_axis_1e-16_ohm_m2": 956}, "ground_state": {"method": "r²SCAN+rVV10", "program": "dft", "energy_above_hull_meV_per_atom": 17, "magnetic_order": "none"}, "notes_on_the_results": {"notes": ["The plasma frequency is 3.63 eV in the ab plane and 0.62 along c, with a root mean square of 2.98. On their own k-mesh, these sums have 0.16 states per eV and atom at the Fermi level.", "The resistivity times λ is 24.2 × 10⁻¹⁶ Ω m² in the ab plane and 956 along c, with a harmonic mean of 35.9.", "The remaining notes are on the crystal's structure and ground state.", "The crystal's relaxation began in space group C2/m with 6 atoms in the primitive cell, and ended within 0.03 Å of the higher symmetry of space group P-3m1.", "The crystal lies 17 meV per atom above another structure of this formula, one from our own calculations in space group R3m."]}, "run_times": {"this_property": ["r²SCAN+rVV10 single point with band energies, 5 runs (6 atoms, 512 k-points): from 8 s (bands at 304 k-points) to 12 s (bands at 320 k-points) on 16 vCPUs (AMD EPYC), summing to 47 s.", "BoltzTraP2, band interpolation and Boltzmann transport, 3 runs (6 atoms, 2 bands): from 5 s (304 irreducible k-points) to 14 s (1,744 irreducible k-points) on 4 vCPUs (AMD EPYC), summing to 25 s.", "Together these used 14 vCPU-minutes."]}}